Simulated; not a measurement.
{"guest": "S", "face": "Ru(10-10)", "about": "S on the face and between the atoms under it. That bears on whether it gathers at the face of a growing film of Ru, or is buried in it.", "coverage": "1 S atom in the cell, or 1.4 on each nm²", "method": "Plane-wave PAW DFT in VASP 6.6.1, with its usual datasets at 450 eV. rev-vdW-DF2 made the structures, from the proposals of the learned potential PET-MAD. RPBE, BEEF-vdW and r²SCAN+rVV10 are single points on those, with all lengths scaled to each one's own lattice. The face is an ideal one, in a small cell with no other defect, and energies are electronic unless they say otherwise. The slab is Ru60, 10.0 Å thick with its lowest 18 atoms held, in a cell of 0.69 nm² by 23.7 Å. Its k-mesh is 3×3 for structures and 4×4 shifted for energies, which are extrapolated from a Gaussian smearing of 0.2 eV, and have a dipole correction. The slab's runs have no spin, and each state was tested for a magnet from one start in rev-vdW-DF2. Against rev-vdW-DF2's, lengths are +0.9% in RPBE, +0.8% in BEEF-vdW, -0.3% in r²SCAN+rVV10. A depth is measured from the surface that a ball of radius 4 Å traces as it rolls over the film's nuclei. An atom is on the face where that is negative, shallow down to 2.15 Å, and deep from there to 4.3 Å.", "search": "PET-MAD relaxed 79 starts of the atom, on the face and under it, and found 7 minima that leave the other atoms on their sites. DFT relaxed the lowest few of each zone, and also started in up to three shallow holes where PET-MAD has no minimum. A zone's state is the lowest that ended there. Any structure in which whole planes of the film had slid was set aside, even if lower, since these values are for the unfaulted film. PET-MAD then tried 96 bands between near minima, and 48 pushes of the atom. A top is the highest saddle that DFT converged on the lowest route that was found between two states, and was followed down on both sides. A route may begin at any site on the face whose depth is less than −0.8 Å, since moves along the face are taken to be easier. A lower state or route may exist, and a hop this near the face needn't have the bulk's barrier.", "known_errors": ["Our check against measurements, mostly quoted ones, had only lone atoms in pure metals, with no halogen and only two on a lattice site. It added the interstitials' zero-point energies. For the deepest H's energy against the enthalpy of solution in the bulk, in 14 cases (H), rev-vdW-DF2 was off by a mean 0.11 eV (24% of their mean size), and by 21% in the changes between them, which met our mark. The first figure is 42% in RPBE, 52% in BEEF-vdW and 23% in r²SCAN+rVV10. For the face's state against the deepest, beside the enthalpy of segregation, in 15 cases (C, S, Si and H), rev-vdW-DF2 was off by a mean 0.29 eV (23% of their mean size), and by 56% in the changes between them, which missed our mark. The first figure is 25% in RPBE, 25% in BEEF-vdW and 30% in r²SCAN+rVV10. Those on a lattice site were off by 0.70 eV (50%) and 0.75 eV (79%), against measurements that we had marked beforehand as weak.", "For the barriers against measured ones, most of which are of diffusion in the bulk and were set beside the inner hop's, in 15 cases (C, H, N and O), rev-vdW-DF2 was off by a mean 0.24 eV (18% of their mean size), and by 34% in the changes between them, which missed our mark. The first figure is 17% in RPBE, 19% in BEEF-vdW and 19% in r²SCAN+rVV10.", "In random samples, the differences between a case's states and tops moved by a mean 0.01 eV (1% of their mean size) and at most 0.10 eV, in 174 cases, with two more k-points each way in rev-vdW-DF2. Lone atoms' formation energies then moved by a mean 0.01 eV (1% of their mean size) and at most 0.14 eV, in 171 cases. The Bader charges' grid wasn't tested.", "Our DFT code, a second code with its own datasets, differed on the energies between states and tops by a mean 0.02 eV (1% of their mean size) and at most 0.14 eV, in 122 cases, and in r²SCAN+rVV10 by a mean 0.02 eV (1% of their mean size) and at most 0.15 eV, in 122 cases. It didn't repeat the formation energies.", "On lattice sites, a larger slab moved those differences in rev-vdW-DF2 by a mean 0.11 eV (13% of their mean size) and at most 0.53 eV, in 18 cases, and the formation energies by a mean 0.09 eV (5% of their mean size) and at most 0.59 eV, in 20 cases.", "Between the atoms, a larger slab moved those differences in rev-vdW-DF2 by a mean 0.08 eV (4% of their mean size) and at most 0.37 eV, in 9 cases, and the formation energies by a mean 0.05 eV (4% of their mean size) and at most 0.20 eV, in 9 cases.", "With three times the starts, on the same potential, 1 of 119 states and 1 of 15 tops were new or over 0.05 eV lower."], "states": {"on the face": {"formation_energy_eV": {"from": "H2S less H2, in the gas", "rev-vdW-DF2": -2.82, "RPBE": -2.25, "BEEF-vdW": -2.55, "r²SCAN+rVV10": -2.89, "range": "0.64 eV, 24% of their mean size", "signs": "agree"}, "in_rev-vdW-DF2": {"depth_Å": -1.81, "height_over_the_clean_face's_outermost_atoms_Å": 1.22, "nearest_neighbours_Å": {"Ru": [2.35, 2.35, 2.45, 2.45]}, "bader_charge_e": -0.45, "largest_move_of_a_film_atom_Å": 0.05, "strain_energy_of_the_film_without_its_guests_on_the_structures_mesh_eV": 0.07, "wavenumbers_cm-1": "166 168 326", "it_and_its_neighbours_Å": "S 0.00 0.00 1.22; Ru 1.39 0.00 -0.67; Ru -1.39 0.00 -0.67; Ru 0.00 2.14 0.04; Ru 0.00 -2.15 0.04"}}, "shallow": "No minimum was found that leaves the other atoms on their sites. DFT's starts there ended 1 on the face and 3 with one of the film's atoms moved by over 1.5 Å. The lowest structure at that depth, with one of the film's atoms moved by over 1.5 Å, lies +3.26 eV from the state on the face, in rev-vdW-DF2 on the structures' mesh.", "deep": {"formation_energy_eV": {"from": "H2S less H2, in the gas", "rev-vdW-DF2": 3.7, "RPBE": 3.96, "BEEF-vdW": 3.61, "r²SCAN+rVV10": 3.84, "range": "0.35 eV, 9% of their mean size", "signs": "agree"}, "energy_over_that_on_the_face_eV": {"rev-vdW-DF2": 6.52, "RPBE": 6.21, "BEEF-vdW": 6.17, "r²SCAN+rVV10": 6.73, "range": "0.56 eV, 9% of their mean size", "signs": "agree"}, "in_rev-vdW-DF2": {"depth_Å": 3.17, "height_over_the_clean_face's_outermost_atoms_Å": -3.57, "nearest_neighbours_Å": {"Ru": [2.1, 2.1, 2.1, 2.2, 2.2, 2.33]}, "bader_charge_e": -0.4, "largest_move_of_a_film_atom_Å": 0.59, "strain_energy_of_the_film_without_its_guests_on_the_structures_mesh_eV": 3.3, "wavenumbers_cm-1": "383 481 511", "it_and_its_neighbours_Å": "S 0.00 0.00 -3.57; Ru 0.00 -0.87 -1.66; Ru -1.57 -0.82 -4.71; Ru 1.57 -0.82 -4.71; Ru -1.44 1.51 -2.87; Ru 1.44 1.51 -2.87; Ru 0.00 1.44 -5.40"}}}, "barriers": {"rates": "By transition-state theory for one atom, at kT/h over the highest in free energy of the top and the two states, with no tunnelling or count of equivalent paths. Only that atom vibrates, harmonically and as in rev-vdW-DF2, with modes under 50 cm⁻¹ raised to that. At a top it has the two modes across its own motion.", "°C": [200, 300, 400], "from the face to the deep state": {"route": "PET-MAD's route has 5 saddles, of which DFT tried the highest 3.", "inward": {"barrier_eV": {"rev-vdW-DF2": 6.61, "RPBE": 6.32, "BEEF-vdW": 6.26, "r²SCAN+rVV10": 6.85, "range": "0.59 eV, 9% of their mean size"}, "rev-vdW-DF2_zero_point_change_to_the_top_eV": 0.01, "rev-vdW-DF2_prefactor_at_300_°C_per_s": "1.9e+12", "log10_rate_constant_per_s": {"rev-vdW-DF2": [-58.2, -45.9, -37.3], "RPBE": [-55.1, -43.4, -35.1], "BEEF-vdW": [-54.5, -42.8, -34.7], "r²SCAN+rVV10": [-60.7, -48.0, -39.1], "range": [6.2, 5.2, 4.4]}}, "outward": {"no_single_barrier_or_rate": "On PET-MAD the route passes a minimum 0.9 eV under this state, at a depth of 1.5 Å, from which it has to climb 0.5 eV. If it is that deep, it would hold the atom, and the top's height wouldn't give the time that this way takes.", "top_over_this_state_eV": {"rev-vdW-DF2": 0.09, "RPBE": 0.11, "BEEF-vdW": 0.1, "r²SCAN+rVV10": 0.11, "range": "0.02 eV, 20% of their mean size"}}, "top_in_rev-vdW-DF2": {"depth_Å": 2.9, "height_over_the_clean_face's_outermost_atoms_Å": -3.22, "nearest_neighbours_Å": {"Ru": [2.09, 2.15, 2.17, 2.2, 2.22]}, "bader_charge_e": -0.38, "largest_move_of_a_film_atom_Å": 0.96, "strain_energy_of_the_film_without_its_guests_on_the_structures_mesh_eV": 4.14, "wavenumbers_cm-1": "374 431", "it_and_its_neighbours_Å": "S 0.00 0.00 -3.22; Ru 0.16 -0.96 -1.38; Ru -1.47 -0.60 -4.68; Ru 1.51 -0.58 -4.68; Ru -1.40 1.68 -2.98; Ru 1.45 1.66 -2.96"}, "minima_on_its_two_sides_in_rev-vdW-DF2": {"outer": {"is": "with one of the film's atoms moved by over 1.5 Å", "depth_Å": 2.36, "eV_against_the_top_on_the_structures_mesh": -0.99}, "inner": {"is": "deep", "depth_Å": 3.17, "eV_against_the_top_on_the_structures_mesh": -0.1}}}}, "doubts": ["Some of these results are doubtful; see the notes after them."], "notes_on_the_results": {"doubts": ["The deep state isn't the lowest that was found. A structure with one of the film's atoms moved by over 1.5 Å lies 0.89 eV lower, in rev-vdW-DF2 on the structures' mesh, and such structures weren't sought for themselves.", "The top before the deep state is mainly a motion of other atoms than the one that goes in, so its prefactors are rough."]}, "run_times": ["rev-vdW-DF2 single points on a crystal at several volumes in VASP (2 atoms): 370 s on 16 vCPUs (AMD EPYC).", "RPBE single points on a crystal at several volumes in VASP (2 atoms): 45 s on 16 vCPUs (AMD EPYC).", "BEEF-vdW single points on a crystal at several volumes in VASP (2 atoms): 384 s on 16 vCPUs (AMD EPYC).", "r²SCAN+rVV10 single points on a crystal at several volumes in VASP (2 atoms): 132 s on 16 vCPUs (AMD EPYC).", "a search with the learned potential PET-MAD, 5 runs (60 to 61 atoms): 29 to 8,267 s each on 16 vCPUs (AMD EPYC, Intel Xeon).", "rev-vdW-DF2 relaxation of a slab in VASP, with the learned potential PET-MAD choosing the steps, 11 runs (60 to 61 atoms): 1,160 to 5,941 s each on 16 vCPUs (AMD EPYC, Intel Xeon).", "rev-vdW-DF2 single point on a slab in VASP, with Bader's charges by critic2, 4 runs (60 to 61 atoms): 1,006 to 1,452 s each on 16 vCPUs (AMD EPYC, Intel Xeon).", "RPBE, BEEF-vdW and r²SCAN+rVV10 single points on a slab in VASP, 4 runs (60 to 61 atoms): 2,669 to 5,910 s each on 16 vCPUs (AMD EPYC).", "rev-vdW-DF2 test for spin in VASP (60 atoms): 1,815 s on 16 vCPUs (AMD EPYC).", "rev-vdW-DF2 test for spin, force constants of a guest, and single point without it in VASP, 3 runs (61 atoms): 3,027 to 5,856 s each on 16 vCPUs (AMD EPYC, Intel Xeon).", "rev-vdW-DF2 search for a saddle in VASP, with the learned potential PET-MAD choosing the steps, 3 runs (61 atoms): 2,274 to 5,165 s each on 16 vCPUs (AMD EPYC, Intel Xeon).", "rev-vdW-DF2 relaxations from a saddle's two sides in VASP, with the learned potential PET-MAD choosing the steps (61 atoms): 8,951 s on 16 vCPUs (AMD EPYC).", "rev-vdW-DF2 relaxation of a molecule, and its single points in four functionals, in VASP, 2 runs (2 to 3 atoms): 132 to 206 s each on 16 vCPUs (AMD EPYC)."]}